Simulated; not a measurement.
{"formula": "BaZnPF", "space_group": "P4/nmm", "property": "point defect", "of": {"defect": "Er on Ba's site"}, "method": {"name": "HSE06 supercell at one k-point, with the atoms held where r²SCAN left them after a search in PBEsol, and corrected for its size, with the 4f electrons of Er held in the core, as many as Er³⁺ has", "program": "VASP 6.6.1, with our DFT code for the band gap and the permittivities, and pydefect 0.10.1 for the correction", "known_error": "This sort of defect wasn't checked systematically, but donors' levels deeper than 0.1 eV were 0.3 eV from measured ones on average, and anion vacancies' 0.5 eV; any level at which the 4f shell of Er gains or loses an electron is missing, and so is any charge that needs one."}, "notes": ["Charges from +1 to −1 were calculated, in a supercell of 64 atoms whose images lie 11.7 Å apart. There, at one mean-value k-point, away from Γ, VASP relaxed eight defect structures with PBEsol, and then, with r²SCAN, the best at each charge that the defect held. A relaxation stops, often at its first step in the second functional, once it is predicted to gain under 4 meV more in the first or 8 meV in the second, and that gain is counted. One that runs out of steps may have up to 50 meV left. The size correction (after Kumagai and Oba) uses a static permittivity of 12.8 to 17.4 by axis.", "Only the nearest neighbours are listed, so longer bonds may be left out.", "A shallow level's depth isn't the hybrid's own, since the model takes its mass and permittivity from the study in r²SCAN."], "caution": "Some of these results are doubtful; see the notes after them.", "values": {"host_band_gap_eV": 1.23, "stable_charges": [1, 0], "further_charges_may_be_stable": true, "transition_levels": [{"charges": "+1/0", "above_valence_band_eV": 1.21, "below_conduction_band_eV": 0.01, "kind": "shallow donor"}]}, "structure": {"origin_choice": 2, "cell": {"a": 4.141, "c": 9.497}, "sites": [["Ba", "2c", 0.25, 0.25, 0.3312], ["Zn", "2a", 0.75, 0.25, 0], ["P", "2c", 0.25, 0.25, 0.8531], ["F", "2b", 0.75, 0.25, 0.5]], "relaxed_in": "r²SCAN", "starting_structure": "a measured one from the Crystallography Open Database"}, "ground_state": {"method": "r²SCAN", "program": "our DFT code", "energy_above_hull_meV_per_atom": 0, "magnetic_order": "none"}, "notes_on_the_results": {"notes": ["VASP then ran HSE06 on two of the defect's structures and on the perfect cell, with the atoms held. Those are the states that were stable in r²SCAN or might become so, and the hybrid hasn't tested any other charge. The valence-band top is the perfect cell's highest level, moved by r²SCAN's step from its k-point to the true top, and the gap of 1.2 eV is HSE06's by our DFT code.", "As the Fermi level rises through the gap, the defect's charge goes from +1 to 0. (+1/0) is shallow: no deeper state of its electron was found, and a hydrogen-like model with a calculated band mass of 0.26 free-electron masses binds it by roughly 0.014 eV. No negative state was found to be stable in the gap.", "Counting from the valence-band top, the study from r²SCAN's energies, in the same gap, has (+1/0) shallow, about 0.014 eV from the conduction-band bottom by a hydrogen-like model.", "At a charge of +1, it has 4 F at 2.17 Å and 4 P at 3.43 Å, where Ba had 4 F at 2.62 Å and 4 P at 3.41 Å.", "In HSE06 some of the charge is in a band at a charge of 0, so that state is left out.", "The 4f electrons of Er are held in the core, so any band edge, level or trapping that they would bring is left out. At a charge of −1 the extra electrons spread widely from each of the search's usual starting structures that settled in PBEsol, whose conduction band lies too low. So three distorted starting structures were relaxed again at a k-point where that band lies 0.69 eV higher. None gave a settled structure with those electrons localised in the gap. A DX centre isn't ruled out.", "These further numbers aren't settled. A state at a charge of 0 isn't counted, since some of the charge is in a band. If it is counted, then by HSE06's own states, at +1 and 0, (+1/0) lies 0.30 eV inside the conduction band. The energy of so spread an electron depends on the cell. At its one k-point, the perfect crystal's lowest empty level lies 0.51 eV above the conduction-band bottom, and the electron gains up to 0.10 eV by exchange with itself.", "The remaining notes are on the crystal's structure and ground state.", "At its size, the gap in r²SCAN is typically 20 to 40% too narrow, by our tests, and can be under half the real one."]}, "run_times": {"this_property": ["Our DFT code, r²SCAN single point (8 atoms, 64 k-points): 8 s on 4 vCPUs (AMD EPYC).", "Our DFT code, HSE06 single point (8 atoms, 147 k-points): 25 s on 16 vCPUs (Intel Xeon).", "Our DFT code, r²SCAN single point with band energies (8 atoms, 147 k-points, bands at 4 k-points): 6 s on 4 vCPUs (Intel Xeon).", "Our DFT code, r²SCAN DFPT Γ-point phonons, permittivity and Born charges with their ground state (8 atoms, 256 k-points, further k-points of its own for the field's response): 48 s on 16 vCPUs (AMD EPYC).", "pydefect, finite-size charge corrections, 8 runs: 2 to 3 s each on 4 vCPUs (AMD EPYC), summing to 18 s.", "Its runs, timed or not, include those on the perfect crystal, and the semilocal search for the defect's structures."]}}